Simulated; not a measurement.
{"formula": "Na3Mg2SbSe6", "space_group": "C2/m", "property": "relaxed structure and formation energy", "method": {"name": "r²SCAN", "program": "dft", "known_error": "On compounds other than oxides and halides in our tests, it missed measured formation enthalpies by 0.06 eV per atom and volumes by 1.6% on average. Its competing phases and elements may have used any of our builds. Put on one zero, their energies agreed within 0.13 meV per atom in nine of ten, but about one magnetic run in fifty ended in another state."}, "notes": ["A learned potential took the relaxation's first steps, and DFT finished it. No distortion of lower symmetry was looked for, except any that an order of spins or orbitals brings, so the crystal may be unstable against one.", "The values with spin–orbit coupling rest on a further run, with no atom moved. All the others leave it out.", "The hull is built from a list of measured and predicted phases of these elements, in the same method. Most of those were relaxed by a learned potential and then loosely by DFT, which in a few left the potential's cell as it was.", "A label such as Na1 counts that element's sites, in the structure's order.", "The formation energy is relative to bcc Na, hcp Mg, rhombohedral Sb and trigonal Se.", "Our list of phases has no other structure of this formula, so none was compared."], "caution": "Some of these results are doubtful; see the notes after them.", "values": {"formation_energy_eV_per_atom": -1.073, "energy_above_hull_meV_per_atom": 7, "cohesive_energy_eV_per_atom": 3.1, "band_gap_eV": 0.68, "gap_is_direct": false, "least_direct_gap_eV": 0.79, "density_g_per_cm3": 4.23, "volume_Å3_per_atom": 23.3, "magnetic_order": "none", "formation_energy_with_spin_orbit_eV_per_atom": -1.072, "band_gap_with_spin_orbit_eV": 0.66, "least_direct_gap_with_spin_orbit_eV": 0.73, "dimensions_of_bonding": 3, "is_polar": false, "nearest_neighbours_Å": {"Sb–Se": 2.67, "Mg–Se": 2.75, "Na–Se": 2.96}, "neighbours": {"Na1": "6 Se (4 at 2.98 and 2 at 3.06 Å) [NaSe₆ octahedron, angles 80 to 100°]", "Na2": "6 Se (2 at 2.96, 2 at 2.97 and 2 at 3.07 Å) [NaSe₆ octahedron, angles 80 to 99°]", "Mg": "6 Se (4 at 2.75 and 2 at 2.76 Å) [MgSe₆ octahedron, angles 85 to 93°]", "Sb": "6 Se (2 at 2.67 and 4 at 2.68 Å) [SbSe₆ octahedron]", "Se1": "1 Sb at 2.67 Å, 2 Mg at 2.75 Å and 3 Na (2 at 2.96 and 1 at 3.06 Å)", "Se2": "1 Sb at 2.68 Å, 2 Mg at 2.75 and 2.76 Å and 3 Na (1 at 2.97, 1 at 2.98 and 1 at 3.07 Å)"}, "shortest_distances_of_other_pairs_Å": {"Na–Na": 3.86, "Mg–Sb": 3.94, "Mg–Mg": 3.94}, "lowest_mixture_of_other_formulas": [{"formula": "Na3MgSbSe4", "space_group": "P2_1/c", "share_of_atoms": 0.75, "formation_energy_eV_per_atom": -1.11, "structure_is_by_analogy": true}, {"formula": "MgSe2", "space_group": "Pa-3", "share_of_atoms": 0.25, "formation_energy_eV_per_atom": -0.993, "structure_is_from": "the Materials Project"}], "energy_above_that_mixture_meV_per_atom": 7}, "structure": {"cell": {"a": 6.827, "b": 11.822, "c": 7.293, "beta": 108.18}, "sites": [["Na", "2a", 0, 0, 0], ["Na", "4g", 0, 0.3369, 0], ["Mg", "4h", 0, 0.1669, 0.5], ["Sb", "2d", 0, 0.5, 0.5], ["Se", "4i", 0.2471, 0, 0.715], ["Se", "8j", 0.2345, 0.3377, 0.7182]], "relaxed_in": "r²SCAN", "before_relaxation": {"source": "a calculated one from the Alexandria database", "space_group": "C2/m", "cell": {"a": 6.873, "b": 11.913, "c": 7.398, "beta": 108.03}, "sites": [["Na", "2a", 0, 0, 0], ["Na", "4g", 0, 0.3383, 0], ["Mg", "4h", 0, 0.1672, 0.5], ["Sb", "2d", 0, 0.5, 0.5], ["Se", "4i", 0.2452, 0, 0.7137], ["Se", "8j", 0.2345, 0.3372, 0.7171]]}}, "notes_on_the_results": {"notes": ["With a gap as narrow as this crystal's, r²SCAN can put the wrong valley lowest, as it does in Ge.", "Through its 6 Se, each Na shares edges with 6 Na, 4 Mg and 2 Sb, and corners with 4 Mg and 2 Sb. Through its 6 Se, Mg shares edges with 6 Na, 3 Mg and 3 Sb, and corners with 6 Na. Through its 6 Se, Sb shares edges with 6 Na and 6 Mg, and corners with 6 Na.", "No moments survive from a start with parallel spins.", "The band gap is indirect, from a point near k = (0.13, 0.38, −0.27) to a point near k = (0.64, 0.01, −0.51). The least direct gap lies at a point near k = (0.66, 0.02, −0.55). Here k is in the reciprocal axes of the conventional cell.", "Without spin–orbit coupling, a narrow gap in r²SCAN of a compound of Sb, Te, Hg or Tl can be too wide as well as too narrow."]}, "run_times": {"relaxation_and_ground_state": ["The learned potential PET-MAD, first guess at the structure, which DFT may not use (12 atoms): 23 s on 4 vCPUs (Intel Xeon).", "r²SCAN single point, 3 runs (12 atoms): from 17 s (45 k-points) to 36 s (160 k-points) on 4 vCPUs (Intel Xeon), summing to 78 s.", "r²SCAN relaxation (12 atoms, 80 k-points, 4 steps): 9 s on 16 vCPUs (Intel Xeon).", "r²SCAN single point with band energies, 3 runs (12 atoms, 100 k-points): from 12 s (bands at 34 k-points) to 18 s (bands at 152 k-points) on 16 vCPUs (Intel Xeon), summing to 45 s.", "r²SCAN+SOC single point with band energies (12 atoms, 45 k-points, bands at 14 k-points): 18 s on 16 vCPUs (Intel Xeon).", "Together these used 26 vCPU-minutes."]}}